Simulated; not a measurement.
{"material": "CoAl(110) on VB(111) (CrB structure)", "family": "metal films on borides", "design": {"metal": "CoAl(110)", "substrate": "VB(111)"}, "interface": "CoAl(110) on VB(111) (CrB structure)", "metal_structure": "caesium chloride", "model": "A clean film on a clean face, at 0 K. It is strained to a common cell with at least six of its atoms to a layer, and never to a smaller one or a multiple of that, even where the two lattices match, so it usually meets the face at many different sites. The work of adhesion is the work to part them, or twice the metal's surface energy if that is less. The contact angle follows from it by the Young–Dupré equation.", "method": "r²SCAN+rVV10 with PAW at 450 eV, in the DFT code. The learned potential PET-MAD searched for the face's reconstruction and the film's placing, and DFT relaxed the lowest that it found, with the ceramic's lower half held and the film's outer layers rigid. There is no dipole correction. Each material's crystal and surface energy, and an insulator's band edges, were calculated once beforehand, and aren't among this design's timed runs.", "check_against_measurements": {"summary": "The work of adhesion was compared with published wetting, mostly read at second hand (Samsonov 1973, Passerone 2006 and 2007, and others). Nearly all is of liquid drops, whose works were divided by 0.78, the median ratio of the liquids' measured tensions to the calculated surface energies. On 18 pairs, changes were 1.21 J/m² off, against 1.36 for predicting none. All 18 were calculated to wet fully, though 13 were measured at over 90°, perhaps on oxidised faces. Each value is then twice the metal's surface energy, whatever the substrate. With one disputed pair, Cu on TiB₂, the method is no better than predicting no change. The height is unchecked. Those pairs are all on TiB₂, ZrB₂ and HfB₂, so the other borides are unchecked, as are films of Sb, Bi and compounds.", "properties": {"work of adhesion": {"bar": "missed, with an error in a change of 1.21 J/m² where at most 0.45 was allowed, and 55% of signs right where 80% were needed", "least_change_taken_as_resolved": "1.3 J/m²"}}}, "warnings": ["The film is perfectly ordered, and none of its elements is let gather at a face. Its contact angle is only formal."], "work_of_adhesion_J_per_m2": 4.68, "work_to_part_J_per_m2": 4.68, "work_to_part_before_sides_relax_J_per_m2": 4.98, "work_to_part_by_PET_MAD_J_per_m2": 4.08, "given_back_as_sides_relax_J_per_m2": {"film": 0.18, "ceramic": 0.12}, "contact_angle_degrees": 41, "metal_surface_energy_J_per_m2": 2.67, "ceramic_surface_energy_mean_of_both_faces_J_per_m2": 3.82, "first_layer_above_highest_ceramic_atom_angstrom": 1.7, "first_layer_to_nearest_ceramic_atom": {"Al–B": {"least_angstrom": 2.2, "mean_angstrom": 2.34, "film_atoms": 3, "film_atoms_near_the_least": 3, "near_means_within_angstrom": 0.35}, "Al–V": {"least_angstrom": 2.59, "mean_angstrom": 2.69, "film_atoms": 3, "film_atoms_near_the_least": 3, "near_means_within_angstrom": 0.35}, "Co–B": {"least_angstrom": 2.0, "mean_angstrom": 2.18, "film_atoms": 3, "film_atoms_near_the_least": 3, "near_means_within_angstrom": 0.35}, "Co–V": {"least_angstrom": 2.24, "mean_angstrom": 2.4, "film_atoms": 3, "film_atoms_near_the_least": 2, "near_means_within_angstrom": 0.35}}, "in_the_top_angstrom_of_a_cell_of_the_bare_face": "2 B and 2 V", "area_angstrom2": 35.0, "film_principal_strains": [0.0648, -0.0253], "angle_as_laid_between_film_shortest_in_plane_bond_and_face_shortest_repeat_degrees": 52.7, "k_mesh": [5, 4, 1], "crystals": ["VB is indexed in Cmcm, with a = 3.025 Å, b = 7.993 Å, c = 2.954 Å, as DFT relaxed it. It started from the Crystallography Open Database's entry 2107291, which PET-MAD relaxed first.", "CoAl is indexed in Pm-3m, with a = 2.818 Å, as DFT relaxed it. It started from the Materials Project's entry mp-284, which PET-MAD relaxed first."], "structure_relaxed_by_PET_MAD": {"cell_angstrom": [[-3.203, 4.091, 0.0], [-5.344, -4.091, 0.0], [0.0, 0.0, 27.648]], "elements": ["B", "B", "V", "V", "V", "V", "B", "B", "B", "B", "V", "V", "V", "V", "B", "B", "B", "B", "V", "V", "V", "V", "B", "B", "B", "B", "V", "V", "V", "V", "B", "B", "B", "B", "V", "V", "V", "V", "B", "B", "Al", "Al", "Al", "Co", "Co", "Co", "Al", "Al", "Al", "Co", "Co", "Co", "Al", "Al", "Al", "Co", "Co", "Co", "Al", "Al", "Al", "Co", "Co", "Co"], "positions_angstrom": [[-3.172, 3.619, 5.5], [-4.243, -0.472, 5.5], [-5.368, -2.404, 5.672], [-4.297, 1.686, 5.672], [-2.092, 0.062, 6.098], [-6.365, 0.062, 6.098], [-2.204, 2.276, 6.079], [-3.275, -1.814, 6.079], [-3.124, 1.46, 7.49], [-4.195, -2.63, 7.49], [-3.235, 3.667, 7.68], [-4.306, -0.424, 7.68], [-6.374, -2.068, 8.067], [-5.303, 2.022, 8.067], [-2.199, 0.146, 8.267], [-6.472, 0.146, 8.267], [-7.41, -0.676, 9.541], [-3.137, -0.676, 9.541], [-3.236, 1.535, 9.714], [-4.307, -2.555, 9.714], [-5.301, -0.109, 10.135], [-1.027, -0.108, 10.136], [-6.472, -1.991, 10.301], [-5.396, 2.099, 10.302], [-2.072, 1.281, 11.593], [-6.341, 1.282, 11.588], [-7.503, -0.6, 11.77], [-3.225, -0.606, 11.769], [-5.309, -2.243, 12.198], [-4.232, 1.846, 12.211], [-5.406, -0.029, 12.347], [-1.137, -0.035, 12.355], [-6.335, -0.84, 13.668], [-2.038, -0.876, 13.676], [-2.216, 1.356, 13.792], [-6.432, 1.35, 13.806], [-3.161, 3.863, 14.199], [-4.212, -0.353, 14.167], [-5.439, -2.163, 14.407], [-4.234, 1.909, 14.464], [-9.957, 1.032, 16.238], [-14.729, -0.326, 16.046], [-10.865, -1.517, 16.104], [-12.374, 0.56, 16.207], [-11.675, 2.939, 16.268], [-13.031, -2.362, 16.153], [-11.995, 1.733, 18.272], [-8.061, 0.374, 18.166], [-12.726, -0.968, 18.147], [-10.392, -0.317, 18.175], [-9.676, 2.435, 18.158], [-14.31, 1.074, 18.132], [-10.03, 1.061, 20.156], [-14.66, -0.303, 20.156], [-10.744, -1.666, 20.156], [-12.346, 0.379, 20.156], [-11.632, 3.106, 20.156], [-13.059, -2.348, 20.156], [-11.989, 1.743, 22.148], [-8.072, 0.379, 22.148], [-12.702, -0.984, 22.148], [-10.387, -0.303, 22.148], [-9.674, 2.424, 22.148], [-14.304, 1.061, 22.148]]}, "structure_relaxed_by_DFT": {"cell_angstrom": [[-3.203, 4.091, 0.0], [-5.344, -4.091, 0.0], [0.0, 0.0, 27.648]], "elements": ["B", "B", "V", "V", "V", "V", "B", "B", "B", "B", "V", "V", "V", "V", "B", "B", "B", "B", "V", "V", "V", "V", "B", "B", "B", "B", "V", "V", "V", "V", "B", "B", "B", "B", "V", "V", "V", "V", "B", "B", "Al", "Al", "Al", "Co", "Co", "Co", "Al", "Al", "Al", "Co", "Co", "Co", "Al", "Al", "Al", "Co", "Co", "Co", "Al", "Al", "Al", "Co", "Co", "Co"], "positions_angstrom": [[-3.172, 3.619, 5.5], [-4.243, -0.472, 5.5], [-5.368, -2.404, 5.672], [-4.297, 1.686, 5.672], [-2.092, 0.062, 6.098], [-6.365, 0.062, 6.098], [-2.204, 2.276, 6.079], [-3.275, -1.814, 6.079], [-3.124, 1.46, 7.49], [-4.195, -2.63, 7.49], [-3.235, 3.667, 7.68], [-4.306, -0.424, 7.68], [-6.374, -2.068, 8.067], [-5.303, 2.022, 8.067], [-2.199, 0.146, 8.267], [-6.472, 0.146, 8.267], [-7.41, -0.676, 9.541], [-3.137, -0.676, 9.541], [-3.236, 1.535, 9.714], [-4.307, -2.555, 9.714], [-5.3, -0.106, 10.126], [-1.024, -0.106, 10.13], [-6.472, -1.987, 10.3], [-5.399, 2.102, 10.301], [-2.068, 1.279, 11.577], [-6.344, 1.281, 11.576], [-7.513, -0.598, 11.756], [-3.231, -0.606, 11.761], [-5.309, -2.24, 12.184], [-4.235, 1.853, 12.182], [-5.41, -0.027, 12.332], [-1.138, -0.032, 12.344], [-6.337, -0.834, 13.664], [-2.038, -0.876, 13.68], [-2.212, 1.354, 13.76], [-6.438, 1.36, 13.771], [-3.154, 3.854, 14.189], [-4.21, -0.338, 14.14], [-5.438, -2.159, 14.386], [-4.224, 1.903, 14.442], [-9.944, 1.054, 16.202], [-14.732, -0.288, 16.028], [-10.875, -1.479, 16.058], [-12.375, 0.601, 16.17], [-11.678, 2.952, 16.235], [-13.029, -2.326, 16.136], [-11.988, 1.753, 18.242], [-8.059, 0.393, 18.13], [-12.724, -0.94, 18.116], [-10.391, -0.292, 18.142], [-9.671, 2.45, 18.124], [-14.31, 1.109, 18.095], [-10.029, 1.082, 20.119], [-14.659, -0.281, 20.119], [-10.742, -1.645, 20.119], [-12.344, 0.4, 20.119], [-11.63, 3.127, 20.119], [-13.058, -2.327, 20.119], [-11.987, 1.764, 22.112], [-8.071, 0.4, 22.112], [-12.701, -0.963, 22.112], [-10.386, -0.281, 22.112], [-9.672, 2.446, 22.112], [-14.302, 1.082, 22.112]]}, "run_times": ["search of a film's placings with PET-MAD (64 atoms): 29 s on 16 vCPUs (AMD EPYC).", "r²SCAN+rVV10 relaxation of a slab, 5 runs (24 to 64 atoms): 26 to 95 s each on 16 vCPUs (Intel Xeon)."]}